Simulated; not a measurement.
{"formula": "V2O4F", "space_group": "Cc", "property": "lattice thermal conductivity", "of": {"temperature_K": 300}, "method": {"name": "the phonons' Boltzmann equation with three-phonon, four-phonon and isotope scattering but none by spins, and wave-like tunnelling between branches, on forces from r²SCAN+U", "program": "The DFT code, phono3py 4.13 and FourPhonon 1.3, with our own scripts for the force constants", "known_error": "Our test against measurement left out runs that failed such a check."}, "notes": ["The crystal is taken as perfectly ordered, and any mixing of its elements on one kind of site, as in a solid solution, would usually lower the conductivity, and greatly if their masses differ widely.", "An element's sites are numbered in the order in which the structure lists them.", "Wavevectors q are in the reciprocal axes of the conventional cell.", "The remaining notes are on the crystal's structure and ground state.", "r²SCAN+U can choose the wrong magnetic order, or give one to a crystal that really has none.", "A U can give moments to a compound with one d electron that really has none, as it does the metal SrVO₃, and VO₂, whose ions really pair."], "caution": "Some of these results are doubtful; see the notes after them.", "structure": {"cell": {"a": 6.966, "b": 8.7, "c": 7.202, "beta": 114.46}, "sites": [["V", "4a", 0, 0.0245, 0], ["V", "4a", 0.004, 0.3373, 0.728], ["O", "4a", 0.0051, 0.0544, 0.2252], ["O", "4a", 0.2085, 0.4473, 0.8687], ["O", "4a", 0.3005, 0.0581, 0.0699], ["O", "4a", 0.4285, 0.2789, 0.3713], ["F", "4a", 0.0853, 0.2072, 0.5765]], "relaxed_in": "r²SCAN+U (U = 1 eV on V)", "starting_structure": "a calculated one from the Alexandria database"}, "values": {"conductivity_W_per_m_K": null}, "ground_state": {"method": "r²SCAN+U", "program": "dft", "energy_above_hull_meV_per_atom": 61, "magnetic_order": "antiferromagnetic"}, "notes_on_the_results": {"notes": ["The conductivity isn't settled, since the fitted force constants miss the harmonic forces by 41.5%, where the limit is 15%. That is a failure of the fit, which in a magnet or a metal can come of the electrons changing their state as the atoms move.", "Its phonons' widths are on average 22.4% of their frequencies, counting none as over 100%, where we trust this perturbation theory only up to 8%. The solution itself came to 0.72 W/(m K), as a mean over directions. That and the figures below may be far off, and count as no values. In our tests, crystals that were too anharmonic mostly came out at 0.4 to 0.9 times their measured conductivities, but CuI at 4 times. The force constants were fitted to the forces in 70 randomly displaced supercells, with Born charges found by perturbation theory with PBEsol+U, on the crystal as relaxed in that, with a U of 2.4 eV on V.", "By direction, the solution came to 0.80 W/(m K) along a, 0.63 along b and 0.67 along c, and its principal values are 0.63, 0.65 and 0.88. The lowest lies along b.", "The forces are those of the antiferromagnetic state that was calculated, at 0 K. Its spins or orbitals then have less symmetry than the crystal, so the fit averages the force constants over their domains, and misses the harmonic forces by 41.5%. Heat that the spins carry is left out, and so is their scattering of phonons. That scattering would lower the lattice's part, above all where the spins are disordered. In our test at 300 K, MnF₂, MnO and MnTe, and NiO and Fe₂O₃ with a U, came out at 0.7 to 1.4 times their measured conductivities, but Cr₂O₃ at 3.4 times.", "The heat capacity is 2.21 MJ/(m³ K). In displacements as large as classical thermal motion's, the cubic forces are 16% of the harmonic ones. The strongest bonds set that figure, which says little of a loosely held atom. Over all the modes, most of which carry little heat, the phonons' widths are on average 22.4% of their frequencies. Four-phonon collisions make 33% of the scattering of those that carry the heat.", "Half of the heat is carried by phonons below 74 cm⁻¹, and nine tenths below 871, in a spectrum that reaches 1041 and whose widest gap runs from 623 to 845. Half is carried by free paths of over 1.0 nm, in modes that hold 2.4% of the heat capacity. Half is carried by phonons that are faster than 2.2 km/s, and half by those that live longer than 0.53 ps. These medians follow whichever modes still carry the heat, so more scattering can raise them.", "By frequency, in steps of 100 cm⁻¹ from zero, the shares of the heat are 62, 10, 7, 4, 0, 0, 2, 0, 8 and 4%, with 3% above 1000. By branch, counted from the lowest at each wavevector, the first 6 carry 12, 30, 13, 6, 3 and 1%, and the other 36 together 35%.", "These are the 8 modes with the largest shares of the heat on this mesh of 490 wavevectors, each with its number of equivalent wavevectors, its frequency, speed and lifetime, and their joint share: branch 2 at q = (1/7, 0, 0), ×2, 28 cm⁻¹, 3.6 km/s, 3.8 ps, 3.5%; branch 2 at q = (1/7, 0, −1/7), ×2, 32 cm⁻¹, 4.2 km/s, 2.4 ps, 3.2%; branch 3 at q = (1/7, 0, 0), ×2, 48 cm⁻¹, 6.1 km/s, 1.1 ps, 3.0%; branch 2 at q = (0, 1/5, 0), ×2, 30 cm⁻¹, 4.5 km/s, 1.6 ps, 2.7%; branch 2 at q = (1/7, 1/5, 0), ×4, 34 cm⁻¹, 2.9 km/s, 2.2 ps, 2.5%; branch 2 at q = (1/7, 1/5, −1/7), ×4, 36 cm⁻¹, 3.5 km/s, 1.5 ps, 2.5%; branch 2 at q = (0, 0, 1/7), ×2, 32 cm⁻¹, 4.7 km/s, 1.4 ps, 2.1%; branch 1 at q = (0, 1/5, 0), ×2, 15 cm⁻¹, 3.6 km/s, 1.8 ps, 1.9%. The modes nearest Γ also stand for the longer waves that the mesh misses, so their shares, and those of the lowest frequencies, depend on the mesh. The four-phonon rates are sampled at random, so the lifetime and share of a mode that is scattered mostly that way can be far off.", "It would be 20% higher without four-phonon scattering, 1% higher with one isotope of each element, and the same by relaxation times, which treat every collision as resisting the flow. Tunnelling between modes gives 72% of it, or 0.52 W/(m K), which is left out of the shares of the heat above. Our own correction for the longest sound waves, which phono3py's mesh samples poorly, gives 4% of the conductivity. In grains of 100 nm, whose walls scatter every phonon, it is 0.72 W/(m K), or 100% as much. That includes 0.52 W/(m K) of tunnelling, which was calculated again with the walls' scattering added to the modes' widths. Of the heat in those grains, tunnelling aside, half is carried below 76 cm⁻¹ and nine tenths below 872, and the lowest three branches carry 54%. With tunnelling, the conductivity within such a grain is 0.79 W/(m K) along a, 0.63 along b and 0.66 along c. Tunnelling isn't calculated again for the mean values without four-phonon scattering and with one isotope of each element, but is held at 0.52 W/(m K).", "By the fitted force constants, the lowest optical mode at Γ is 55 cm⁻¹, with 55% of its kinetic energy on O (21% on O2 and 17% on O3), 33% on V (29% on V2) and 12% on F; and the lowest mode of the waves that double the cell, at q = (1/2, 1/2, 0), is 54 cm⁻¹, with 66% of its kinetic energy on V (56% on V1 and 10% on V2) and 27% on O. A mode can be low because its atoms are heavy, so these shares needn't show which atom is held most loosely.", "At 300 K its phonons are strongly damped. Heat then also shifts their frequencies, which is left out, and can change the value by a third or more.", "In its harmonic spectrum, by frozen waves, a mode at Γ or on the zone's boundary is too soft, beside the calculation's noise, to be sure of its frequency or that it's real."]}, "run_times": {"this_property": ["Drawing of randomly displaced supercells: 3 s on 4 vCPUs (AMD EPYC).", "r²SCAN+U single point, 74 runs (spin-polarised): from 30 s (84 atoms, 6 k-points) to 3.8 min (140 atoms, 12 k-points) on 16 vCPUs, summing to 1.7 h.", "PBEsol+U single point, 3 runs (28 atoms, spin-polarised): from 9 s (24 k-points) to 58 s (120 k-points) on 16 vCPUs (AMD EPYC), summing to 77 s.", "PBEsol+U search for the lowest filling of the orbitals (28 atoms, 8 k-points, spin-polarised, light settings): 23 s on 4 vCPUs (AMD EPYC).", "PBEsol+U relaxation (28 atoms, 24 k-points, spin-polarised, 15 steps): 36 s on 16 vCPUs (AMD EPYC).", "PBEsol+U single point with band energies, 3 runs (28 atoms, 120 k-points, spin-polarised): from 45 s (bands at 15 k-points) to 96 s (bands at 111 k-points) on 16 vCPUs (AMD EPYC), summing to 3.2 min.", "PBEsol+U DFPT permittivity and Born charges with their ground state (28 atoms, 72 k-points, further k-points of its own for the field's response, spin-polarised): 3.5 min on 16 vCPUs (AMD EPYC).", "phono3py and FourPhonon, phonon Boltzmann transport with three-phonon scattering and randomly sampled four-phonon processes, after a fit of force constants to given forces (14 atoms, 490 three-phonon q-points): 7.7 min on 16 vCPUs (AMD EPYC).", "Together these used 31 vCPU-hours."]}}